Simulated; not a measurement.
{"formula": "Sr4V2O4(Se2O5)(SeO3)4", "space_group": "Fdd2", "property": "the band gap as a Kohn–Sham gap plus an explicit derivative discontinuity", "method": {"name": "the GLLB-SC potential, starting from the crystal as relaxed in r²SCAN", "program": "GPAW 26.7.0", "run_in": "GLLB-SC", "in_general": "Kuisma and colleagues' potential (2010) models exact exchange, and jumps when an electron is added. It runs self-consistently on the ground state's structure, in any antiferromagnetic order, without spin–orbit coupling. Against measured gaps (Tran and Blaha's list, 2017), at measured cells, ours err by 0.35 eV without bias for 29 common s–p semiconductors. They average 0.8 eV too high for 19 wide-gap insulators, and 0.9 too low for four copper(I) compounds. GPAW gives the levels and the discontinuity, and our own scripts find the band edges. Any check in JDFTx uses pseudopotentials from an atomic solver of our own, since it can't read GPAW's files."}, "structure": {"cell": {"a": 12.15, "b": 25.342, "c": 12.896}, "sites": [["Sr", "16b", 0.1076, 0.2142, 0], ["Sr", "16b", 0.1209, 0.3775, 0.9769], ["V", "16b", 0.1072, 0.1303, 0.2554], ["Se", "16b", 0.0992, 0.0617, 0.9579], ["Se", "16b", 0.1082, 0.4497, 0.7235], ["Se", "16b", 0.1233, 0.0235, 0.507], ["O", "8a", 0, 0, 0.44], ["O", "16b", 0.0156, 0.4236, 0.5312], ["O", "16b", 0.0339, 0.4056, 0.7978], ["O", "16b", 0.0388, 0.2131, 0.5551], ["O", "16b", 0.0474, 0.0524, 0.8367], ["O", "16b", 0.0585, 0.165, 0.1596], ["O", "16b", 0.0696, 0.0504, 0.6146], ["O", "16b", 0.0703, 0.1546, 0.3978], ["O", "16b", 0.0768, 0.2166, 0.802], ["O", "16b", 0.0808, 0.3279, 0.46], ["O", "16b", 0.0871, 0.3706, 0.1891]], "relaxed_in": "r²SCAN", "starting_structure": "a measured one from the Crystallography Open Database"}, "values": {"band_gap_in_GLLB-SC_in_eV": 4.02, "excess_of_the_least_direct_gap_over_the_band_gap_in_GLLB-SC_in_eV": 0}, "notes_on_the_results": {"notes": ["Band gap in GLLB-SC, by GPAW, on the structure that r²SCAN gave: 4.02 eV, direct, at Γ.", "The Kohn–Sham levels lie 3.15 eV apart, and the derivative discontinuity raises the empty ones by 0.87 eV.", "Band gap in r²SCAN itself, by our DFT code in the ground state: 3.00 eV, direct, at Γ."]}, "run_times": {"this_calculation": ["GPAW, GLLB-SC ground state and band-edge search (66 atoms, 9 k-points): 2.9 h on 16 vCPUs (AMD EPYC)."]}}